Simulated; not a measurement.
{"formula": "La2Rh4InGe3", "space_group": "P-4m2", "property": "plasma frequency and Fermi velocity", "method": {"name": "r²SCAN", "program": "The DFT code and BoltzTraP2 26.3.1", "known_error": "In our tests on 28 metals, its plasma frequencies missed the measured ones by 13% in the median and were mostly too high, most of all in the magnets Fe and FeSn, at 1.7 and 2.6 times the measured."}, "notes": ["BoltzTraP2 interpolated the bands from 252 irreducible k-points. The sums over the Fermi surface are at 300 K, without spin–orbit coupling. The plasma frequency is Drude's, unscreened. All electrons are taken to have one mean free path λ, which isn't calculated. Correlations that make electrons heavier are left out."], "structure": {"cell": {"a": 4.286, "c": 10.502}, "sites": [["La", "2g", 0, 0.5, 0.2465], ["Rh", "1a", 0, 0, 0], ["Rh", "1b", 0.5, 0.5, 0], ["Rh", "2g", 0, 0.5, 0.6456], ["In", "1c", 0.5, 0.5, 0.5], ["Ge", "1d", 0, 0, 0.5], ["Ge", "2g", 0, 0.5, 0.878]], "relaxed_in": "r²SCAN", "starting_structure": "a calculated one from the Alexandria database"}, "values": {"plasma_frequency_eV": 3.77, "rms_fermi_velocity_1e5_m_per_s": 4.03, "resistivity_times_mean_free_path_1e-16_ohm_m2": 15.2, "lowest_plasma_frequency_eV": 2.6, "highest_plasma_frequency_eV": 4.23, "resistivity_times_mean_free_path_along_best_axis_1e-16_ohm_m2": 12.2, "resistivity_times_mean_free_path_along_worst_axis_1e-16_ohm_m2": 30.8}, "ground_state": {"method": "r²SCAN", "program": "dft", "energy_above_hull_meV_per_atom": 34, "magnetic_order": "none"}, "notes_on_the_results": {"notes": ["The plasma frequency is 4.23 eV in the ab plane and 2.60 along c, with a root mean square of 3.77. On their own k-mesh, these sums have 0.65 states per eV and atom at the Fermi level.", "The resistivity times λ is 12.2 × 10⁻¹⁶ Ω m² in the ab plane and 30.8 along c, with a harmonic mean of 15.2."]}, "run_times": {"this_property": ["r²SCAN single point with band energies (10 atoms, 256 k-points, bands at 50 k-points): 26 s on 4 vCPUs (AMD EPYC).", "r²SCAN single point with band energies, 4 runs (10 atoms, 256 k-points): from 14 s (bands at 115 k-points) to 34 s (bands at 320 k-points) on 16 vCPUs (AMD EPYC), summing to 97 s.", "BoltzTraP2, band interpolation and Boltzmann transport, 3 runs (10 atoms, 9 bands): from 6 s (50 irreducible k-points) to 6 s (252 irreducible k-points) on 4 vCPUs (AMD EPYC), summing to 18 s.", "Together these used 29 vCPU-minutes."]}}